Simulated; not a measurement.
{"series": "Ions by the loss of Cp from MCp(CO)(N2), in the gas", "what_changes": "the central atom, M", "about": "These values are gathered from the members' own records, and the series may have further members that aren't given here. A pair of members is compared in the methods that have both. The methods disagree on it if two put it in opposite orders, each by more than any stated margin, and it's otherwise too close to tell if one is within that margin. Signs are counted likewise. A percentage is null where the mean size is within the margin. Agreement between methods doesn't show that they're right.", "quantities": [{"quantity": "the threshold at 0 K of dissociative attachment, with the electron on what is lost, in eV", "methods_and_checks": ["A threshold is the least energy that an electron has to bring for the parts at rest, with no barrier or resonance calculated, and a negative one means that the step gives out energy. Single points in PySCF, in a triple-zeta basis with diffuse functions (quadruple zeta for CCSD(T)), on ωB97X-D3(BJ) structures, with a shared spin–orbit shift and, unless the value is vertical, zero-point energy. A member may never have been made. Each ion has the lowest form that any start reached. Other isomers weren't searched for, and may lie lower. Thresholds of attachment aren't checked against measurements."], "members": [{"member": "e⁻ + MnCp(CO)(N2) → Mn(CO)(N2) + Cp⁻", "note": "The methods disagree on the spin of MnCp(CO)(N2): the singlet is lower in B2GP-PLYP-D3(BJ), by up to 0.18 eV. The relaxed MnCp(CO)(N2) is taken as the triplet in every method. In the reference determinant of B2GP-PLYP-D3(BJ), MnCp(CO)(N2) is a mixture of spins (⟨S²⟩ is 2.50, against 2.00 for a pure triplet), which makes B2GP-PLYP-D3(BJ) less sure. Its own record has more doubts.", "ωB97M-V": 1.87, "PBE0-D3(BJ)": 1.48, "r²SCAN-D4": 1.63, "B2GP-PLYP-D3(BJ)": 1.57}, {"member": "e⁻ + CoCp(CO)(N2) → Co(CO)(N2) + Cp⁻", "note": "The triplet of CoCp(CO)(N2) lies too close to its singlet to be sure of its spin. In the reference determinant of B2GP-PLYP-D3(BJ), Co(CO)(N2) is a mixture of spins (⟨S²⟩ is 1.01, against 0.75 for a pure doublet), which makes B2GP-PLYP-D3(BJ) less sure.", "ωB97M-V": 1.16, "PBE0-D3(BJ)": 1.21, "r²SCAN-D4": 1.58, "B2GP-PLYP-D3(BJ)": 1.38}, {"member": "e⁻ + RhCp(CO)(N2) → Rh(CO)(N2) + Cp⁻", "ωB97M-V": 1.28, "PBE0-D3(BJ)": 1.46, "r²SCAN-D4": 1.66, "B2GP-PLYP-D3(BJ)": 1.64}, {"member": "e⁻ + IrCp(CO)(N2) → Ir(CO)(N2) + Cp⁻", "ωB97M-V": 1.6, "PBE0-D3(BJ)": 1.76, "r²SCAN-D4": 1.75, "B2GP-PLYP-D3(BJ)": 1.88}], "agreement": {"margin": 0.05, "all methods": {"on_each_member's_sign": {"agree": 4, "disagree": 0}, "on_each_pair's_order": {"agree": 3, "disagree": 2, "too_close_to_tell": 1}}, "PBE0-D3(BJ) against ωB97M-V": {"on_each_member's_sign": {"agree": 4, "disagree": 0}, "on_each_pair's_order": {"agree": 4, "disagree": 1, "too_close_to_tell": 1}, "mean_difference": 0.0, "mean_absolute_difference_as_percent_of_the_mean_size": 13.2, "mean_absolute_difference_in_changes_between_members_as_percent_of_their_mean_size": 74.3}, "r²SCAN-D4 against ωB97M-V": {"on_each_member's_sign": {"agree": 4, "disagree": 0}, "on_each_pair's_order": {"agree": 3, "disagree": 1, "too_close_to_tell": 2}, "mean_difference": 0.177, "mean_absolute_difference_as_percent_of_the_mean_size": 20.1, "mean_absolute_difference_in_changes_between_members_as_percent_of_their_mean_size": 90.2}, "B2GP-PLYP-D3(BJ) against ωB97M-V": {"on_each_member's_sign": {"agree": 4, "disagree": 0}, "on_each_pair's_order": {"agree": 4, "disagree": 2}, "mean_difference": 0.14, "mean_absolute_difference_as_percent_of_the_mean_size": 19.6, "mean_absolute_difference_in_changes_between_members_as_percent_of_their_mean_size": 83.3}}}, {"quantity": "the threshold at 0 K of dissociative ionisation, in eV", "methods_and_checks": ["A threshold is the least energy that an electron has to bring for the parts at rest, with no barrier or resonance calculated, and a negative one means that the step gives out energy. Single points in PySCF, in a triple-zeta basis with diffuse functions (quadruple zeta for CCSD(T)), on ωB97X-D3(BJ) structures, with a shared spin–orbit shift and, unless the value is vertical, zero-point energy. A member may never have been made. Each ion has the lowest form that any start reached. Other isomers weren't searched for, and may lie lower. The check that follows covers only the members that are marked as within it. On 16 measured thresholds of dissociative ionisation (of halomethanes, three hydrides and three carbonyls), ωB97M-V is off by a mean of 0.25 eV (2.1%), which passes the limit of 3% that was set beforehand, as do its trends."], "members": [{"member": "e⁻ + MnCp(CO)(N2) → Mn(CO)(N2)⁺ + Cp + 2 e⁻", "note": "The methods disagree on the spin of MnCp(CO)(N2): the singlet is lower in B2GP-PLYP-D3(BJ), by up to 0.18 eV. The relaxed MnCp(CO)(N2) is taken as the triplet in every method. In the reference determinant of B2GP-PLYP-D3(BJ), MnCp(CO)(N2) is a mixture of spins (⟨S²⟩ is 2.50, against 2.00 for a pure triplet), which makes B2GP-PLYP-D3(BJ) less sure.", "ωB97M-V": 9.53, "PBE0-D3(BJ)": 9.64, "r²SCAN-D4": 10.33, "B2GP-PLYP-D3(BJ)": 9.56}, {"member": "e⁻ + CoCp(CO)(N2) → Co(CO)(N2)⁺ + Cp + 2 e⁻", "note": "The triplet of CoCp(CO)(N2) lies too close to its singlet to be sure of its spin.", "ωB97M-V": 9.43, "PBE0-D3(BJ)": 9.67, "r²SCAN-D4": 10.54, "B2GP-PLYP-D3(BJ)": 10.63}, {"member": "e⁻ + RhCp(CO)(N2) → Rh(CO)(N2)⁺ + Cp + 2 e⁻", "ωB97M-V": 10.58, "PBE0-D3(BJ)": 10.86, "r²SCAN-D4": 11.2, "B2GP-PLYP-D3(BJ)": 11.35}, {"member": "e⁻ + IrCp(CO)(N2) → Ir(CO)(N2)⁺ + Cp + 2 e⁻", "note": "ωB97M-V lies 0.30 eV outside the other functionals' range for this value, so the main value is unsure. In smaller compounds of transition metals where it did so, CCSD(T) usually lay towards the others.", "ωB97M-V": 11.51, "PBE0-D3(BJ)": 11.81, "r²SCAN-D4": 11.96, "B2GP-PLYP-D3(BJ)": 12.2}], "agreement": {"margin": 0.05, "all methods": {"on_each_member's_sign": {"agree": 4, "disagree": 0}, "on_each_pair's_order": {"agree": 5, "disagree": 1}}, "PBE0-D3(BJ) against ωB97M-V": {"on_each_member's_sign": {"agree": 4, "disagree": 0}, "on_each_pair's_order": {"agree": 5, "disagree": 0, "too_close_to_tell": 1}, "mean_difference": 0.233, "mean_absolute_difference_as_percent_of_the_mean_size": 2.3, "mean_absolute_difference_in_changes_between_members_as_percent_of_their_mean_size": 8.4}, "r²SCAN-D4 against ωB97M-V": {"on_each_member's_sign": {"agree": 4, "disagree": 0}, "on_each_pair's_order": {"agree": 5, "disagree": 1}, "mean_difference": 0.745, "mean_absolute_difference_as_percent_of_the_mean_size": 7.3, "mean_absolute_difference_in_changes_between_members_as_percent_of_their_mean_size": 29.6}, "B2GP-PLYP-D3(BJ) against ωB97M-V": {"on_each_member's_sign": {"agree": 4, "disagree": 0}, "on_each_pair's_order": {"agree": 5, "disagree": 1}, "mean_difference": 0.673, "mean_absolute_difference_as_percent_of_the_mean_size": 6.6, "mean_absolute_difference_in_changes_between_members_as_percent_of_their_mean_size": 49.2}}}, {"quantity": "the threshold at 0 K of dissociative attachment, with the electron on what remains, in eV", "methods_and_checks": ["A threshold is the least energy that an electron has to bring for the parts at rest, with no barrier or resonance calculated, and a negative one means that the step gives out energy. Single points in PySCF, in a triple-zeta basis with diffuse functions (quadruple zeta for CCSD(T)), on ωB97X-D3(BJ) structures, with a shared spin–orbit shift and, unless the value is vertical, zero-point energy. A member may never have been made. Each ion has the lowest form that any start reached. Other isomers weren't searched for, and may lie lower. Thresholds of attachment aren't checked against measurements."], "members": [{"member": "e⁻ + MnCp(CO)(N2) → Mn(CO)(N2)⁻ + Cp", "note": "The methods disagree on the spin of MnCp(CO)(N2): the singlet is lower in B2GP-PLYP-D3(BJ), by up to 0.18 eV. The relaxed MnCp(CO)(N2) is taken as the triplet in every method. The methods disagree on the spin of Mn(CO)(N2)⁻: the quintet is lower in PBE0-D3(BJ), by up to 0.02 eV. The relaxed Mn(CO)(N2)⁻ is taken as the triplet in every method. Its own record has more doubts.", "ωB97M-V": 2.83, "PBE0-D3(BJ)": 2.74, "r²SCAN-D4": 2.77, "B2GP-PLYP-D3(BJ)": 3.36}, {"member": "e⁻ + CoCp(CO)(N2) → Co(CO)(N2)⁻ + Cp", "note": "The double hybrid lies 1.33 eV outside the other functionals' range for this value. Either side may be wrong, as where one determinant describes a species badly. The triplet of CoCp(CO)(N2) lies too close to its singlet to be sure of its spin. Its own record has more doubts.", "ωB97M-V": 2.46, "PBE0-D3(BJ)": 2.24, "r²SCAN-D4": 2.38, "B2GP-PLYP-D3(BJ)": 3.79}, {"member": "e⁻ + RhCp(CO)(N2) → Rh(CO)(N2)⁻ + Cp", "note": "ωB97M-V lies 0.34 eV outside the other functionals' range for this value, so the main value is unsure. In smaller compounds of transition metals where it did so, CCSD(T) usually lay towards the others.", "ωB97M-V": 1.93, "PBE0-D3(BJ)": 1.59, "r²SCAN-D4": 1.37, "B2GP-PLYP-D3(BJ)": 1.42}, {"member": "e⁻ + IrCp(CO)(N2) → Ir(CO)(N2)⁻ + Cp", "note": "ωB97M-V lies 0.39 eV outside the other functionals' range for this value, so the main value is unsure. In smaller compounds of transition metals where it did so, CCSD(T) usually lay towards the others.", "ωB97M-V": 2.31, "PBE0-D3(BJ)": 1.92, "r²SCAN-D4": 1.61, "B2GP-PLYP-D3(BJ)": 1.83}], "agreement": {"margin": 0.05, "all methods": {"on_each_member's_sign": {"agree": 4, "disagree": 0}, "on_each_pair's_order": {"agree": 5, "disagree": 1}}, "PBE0-D3(BJ) against ωB97M-V": {"on_each_member's_sign": {"agree": 4, "disagree": 0}, "on_each_pair's_order": {"agree": 6, "disagree": 0}, "mean_difference": -0.26, "mean_absolute_difference_as_percent_of_the_mean_size": 10.9, "mean_absolute_difference_in_changes_between_members_as_percent_of_their_mean_size": 35.8}, "r²SCAN-D4 against ωB97M-V": {"on_each_member's_sign": {"agree": 4, "disagree": 0}, "on_each_pair's_order": {"agree": 6, "disagree": 0}, "mean_difference": -0.35, "mean_absolute_difference_as_percent_of_the_mean_size": 14.7, "mean_absolute_difference_in_changes_between_members_as_percent_of_their_mean_size": 84.2}, "B2GP-PLYP-D3(BJ) against ωB97M-V": {"on_each_member's_sign": {"agree": 4, "disagree": 0}, "on_each_pair's_order": {"agree": 5, "disagree": 1}, "mean_difference": 0.217, "mean_absolute_difference_as_percent_of_the_mean_size": 29.9, "mean_absolute_difference_in_changes_between_members_as_percent_of_their_mean_size": 229.1}}}]}